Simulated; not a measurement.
{"formula": "ZnS", "space_group": "P3m1", "property": "point defect", "of": {"defect": "Zn on S's site", "site": ["S", "1b", "1/3", "2/3", 0.8439]}, "method": {"name": "HSE06 supercell at one k-point, with the atoms held where r²SCAN left them after a search in PBEsol, and corrected for its size", "program": "VASP 6.6.1, with our DFT code for the band gap and the permittivities, and pydefect 0.10.1 for the correction"}, "notes": ["Only the nearest neighbours are listed, so longer bonds may be left out.", "The remaining notes are on the crystal's structure and ground state.", "The gap in r²SCAN is typically 20 to 30% too narrow, by our tests."], "caution": "Some of these results are doubtful; see the notes after them.", "values": {"host_band_gap_eV": 3.38, "stable_charges": [2, 1, 0, -1], "transition_levels": [{"charges": "+2/+1", "above_valence_band_eV": 1.8, "below_conduction_band_eV": 1.59}, {"charges": "+1/0", "above_valence_band_eV": 2.0, "below_conduction_band_eV": 1.39}, {"charges": "0/-1", "above_valence_band_eV": 2.95, "below_conduction_band_eV": 0.43}]}, "structure": {"cell": {"a": 3.81, "c": 24.91}, "sites": [["Zn", "1a", 0, 0, 0], ["Zn", "1a", 0, 0, 0.2504], ["Zn", "1a", 0, 0, 0.6253], ["Zn", "1b", "1/3", "2/3", 0.1251], ["Zn", "1b", "1/3", "2/3", 0.3755], ["Zn", "1b", "1/3", "2/3", 0.7502], ["Zn", "1c", "2/3", "1/3", 0.5004], ["Zn", "1c", "2/3", "1/3", 0.8751], ["S", "1a", 0, 0, 0.0937], ["S", "1a", 0, 0, 0.3442], ["S", "1a", 0, 0, 0.719], ["S", "1b", "1/3", "2/3", 0.2189], ["S", "1b", "1/3", "2/3", 0.4691], ["S", "1b", "1/3", "2/3", 0.8439], ["S", "1c", "2/3", "1/3", 0.594], ["S", "1c", "2/3", "1/3", 0.9688]], "relaxed_in": "r²SCAN", "starting_structure": "a calculated one from the Materials Project"}, "ground_state": {"method": "r²SCAN", "program": "our DFT code", "energy_above_hull_meV_per_atom": 0, "magnetic_order": "none"}, "notes_on_the_results": {"notes": ["Charges from +2 to −4 were calculated, in a supercell of 112 atoms whose images lie 10.1 Å apart. There, at one mean-value k-point, away from Γ, VASP relaxed 22 defect structures with PBEsol, and then, with r²SCAN, the best at each charge that the defect held. A relaxation stops, often at its first step in the second functional, once it is predicted to gain under 4 meV more in the first or 8 meV in the second, and that gain is counted. One that runs out of steps may have up to 50 meV left. The size correction (after Kumagai and Oba) uses a static permittivity of 8.5 to 8.6 by axis. Of three sites it is on the one that is lowest at a charge of −4, by 0.09 and 0.09 eV in PBEsol. Its other charges were started only there, and on another site its levels may differ. Of the eight sites that S has, only three were calculated.", "VASP then ran HSE06 on five of the defect's structures and on the perfect cell, with the atoms held. Those are the states that were stable in r²SCAN or might become so, and the hybrid hasn't tested any other charge. The valence-band top is the perfect cell's highest level, moved by r²SCAN's step from its k-point to the true top, and the gap of 3.4 eV is HSE06's by our DFT code.", "As the Fermi level rises through the gap, the defect's charge goes from +2 to +1, then 0, then −1. (+2/+1) lies 1.80 eV above the valence-band top and 1.59 eV below the conduction-band bottom. (+1/0) lies 2.00 eV above the valence-band top and 1.39 eV below the conduction-band bottom. (0/−1) lies 2.95 eV above the valence-band top and 0.43 eV below the conduction-band bottom.", "Counting from the valence-band top, the study from r²SCAN's energies, in the same gap, has (+2/+1) at 1.70 eV; (+1/0) at 1.91 eV; (0/−1) at 2.83 eV.", "At a charge of −1, with one unpaired electron and 69% of the atoms' spin on three Zn, it has 4 Zn at 2.32 to 2.42 Å, where S had 4 Zn at 2.33 Å, and lies 0.3 Å off the site. At a charge of 0, it has 4 Zn at 2.40 to 2.44 Å, where S had 4 Zn at 2.33 Å, and lies 0.3 Å off the site. At a charge of +1, with one unpaired electron and 68% of the atoms' spin on three Zn, it has 4 Zn at 2.45 to 2.78 Å, where S had 4 Zn at 2.33 Å. At a charge of +2, it has 4 Zn at 2.76 to 2.81 Å, where S had 4 Zn at 2.33 Å.", "The charge +1 is stable by only 0.10 eV, which is within this method's error, so it may not be stable at all. HSE06 often makes so wide a gap too narrow, by a few tenths of an eV or, in the widest, by over 2 eV, so levels may lie further from one edge or both than is given, and one just inside the true gap may be missed.", "Another form of this crystal is 1 meV per atom lower, so this one may be unstable to a distortion that this supercell can't hold."], "on_the_method": {"known_error": "This sort of defect wasn't checked systematically, but donors' levels deeper than 0.1 eV were 0.3 eV from measured ones on average, and anion vacancies' 0.5 eV."}}, "run_times": {"this_property": ["Our DFT code, r²SCAN single point (16 atoms, 36 k-points): 10 s on 4 vCPUs (AMD EPYC).", "Our DFT code, HSE06 single point (16 atoms, 36 k-points): 42 s on 16 vCPUs (AMD EPYC).", "Our DFT code, r²SCAN single point with band energies (16 atoms, 144 k-points, bands at 4 k-points): 22 s on 4 vCPUs (AMD EPYC).", "Our DFT code, r²SCAN DFPT Γ-point phonons, permittivity and Born charges with their ground state (16 atoms, 98 k-points, further k-points of its own for the field's response): 89 s on 16 vCPUs (AMD EPYC).", "pydefect, finite-size charge corrections, 27 runs: 2 to 3 s each on 4 vCPUs, summing to 62 s.", "Its runs, timed or not, include those on the perfect crystal, and the semilocal search for the defect's structures."]}}